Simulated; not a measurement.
{"conductor": "NbSi2 (C40)", "space_group": "P6_222 (180)", "shape": "a free-standing wire along [0001]", "atoms_in_the_bare_cut's_repeat": "Nb3Si5", "nominal_diameter_nm_at_r²SCAN's_lattice": 0.48, "series": ["The wires of NbSi2 (C40) along [0001]"], "about": "The ballistic conductance counts the channels that are open along the current, with the atoms at rest. It's the most that this perfect periodic structure could pass, with ideal contacts, and isn't a resistivity: a real line conducts far less once it's longer than a mean free path, and roughness can scatter its surface's states most.", "method": "Plane-wave PAW DFT in VASP, in r²SCAN, PBEsol, RPBE and PBEsol+SOC, at 450 eV, with the datasets Si and Nb_pv, about 11 Å of vacuum and no dipole correction. The structure is r²SCAN's, and in PBEsol and RPBE it's scaled evenly to that method's own bulk volume, without being relaxed again. PBEsol+SOC adds spin–orbit coupling to PBEsol's converged potential, without further self-consistency. The self-consistent run, which gives the work function, has a Gaussian smearing of 0.06 eV, and k-points that span 60 Å or more. In its fixed potential we took the bands and their slopes at 50 k-points in r²SCAN, on a mesh that is 9 times as fine near the Fermi level. Our own script then continued each level linearly across its cell of that mesh, found the chemical potential at 300 K, and averaged the number of open channels over the electrons' energies. The bulk's values are calculated likewise, along the same direction. The nominal diameter and cross-section are those of a cylinder that holds the conductor's atoms at the bulk's mean volume for an atom. The excess energy is at 0 K, over as much of the bulk crystal as its atoms make, with the rest as Nb metal. That is a lower bound, as the conductor may form a richer compound before it can stand beside that element. 1 fΩ m² is 10⁻¹⁵ Ω m², and one quantum is 77.5 µS.", "structure_found_by": "Of the round cuts of about this diameter through the crystal, we took the one that breaks the fewest bonds for its girth and keeps near the formula, by a count of bonds and not by DFT. It keeps r²SCAN's bulk lattice along its axis, in the shortest repeat. PBEsol relaxed all its atoms, both as cut and from a shaken start with no symmetry. The shaken one ended 0.048 eV lower, and r²SCAN then relaxed that. Longer repeats and other packings weren't searched, so it needn't be the lowest form, and a real wire might reconstruct or break up. r²SCAN's relaxation has 0.1 eV of smearing, and k-points that span 80 Å or more. With those it also tried a start with parallel moments and one with mixed signs. Moments lowered it, but were all under 0.1 μB once it had relaxed again, so the final runs start with no spin. r²SCAN was also searched again with its final run's settings, from parallel and mixed moments, and the lowest settled state is taken if it's over 3 meV lower, in that method alone and with no further relaxation. A gain of under 30 meV must also pass 3 meV on denser k-points. We also relaxed it once more from the start that gave r²SCAN's second state, but that didn't end clearly lower, so it isn't used.", "tests": "Our sums gave free electrons' exact conductance within 1% in one, two and three dimensions, but they can miscount at a node or a small gap, usually upwards, unless the mesh there is very fine. Several metals' bulk conductances are within about 1% of those that a second code, our DFT code, gave by another method, and CoSi's and CuAl2's within 3%. A finer mesh moved most tested bulks' by at most about 1%. In six wires, of Cu, Ru, Mo, NiAl, CoSi and NbAs, a cutoff of 600 eV, 5 Å more vacuum or denser k-points in the self-consistent run moved r²SCAN's conductance by at most 1.3%, its excess energy by 0.2% and its work function by 0.09 eV (2%). Two other settings matter more. ", "lab_check": "The conductance hasn't been checked against measurements. The work functions missed our check, on 24 clean faces of ten elements, in films of 1.5 nm or more, against Derry, Kern and Worth's recommended values (as arXiv:1902.07811 quotes them). On average r²SCAN's were 0.28 eV (5.9%) off, PBEsol's 0.20 eV (4.2%) and RPBE's 0.41 eV (8.7%), mostly too low, where our mark was 5%. Their changes between faces were 38 to 43% off, against a mark of 35%, though about 89% had the right sign.", "doubts": ["Some of these results are doubtful; see the notes after them."], "results": {"r²SCAN": {"ballistic_conductance_along": {"[0001]": {"in_quanta_of_2e2_over_h": 1.01, "per_area_of_the_cross_section_per_fOhm_m2": 0.439, "the_bulk's_per_fOhm_m2": 0.338, "over_the_bulk's": 1.3, "quanta_with_the_chemical_potential_shifted_by_eV": {"-0.2": 0.959, "-0.1": 0.999, "+0.1": 1.31, "+0.2": 2.76}, "conductivity_over_the_bulk's_if_all_states_had_one_lifetime": 0.813}}, "density_of_states_at_the_chemical_potential_per_eV_and_atom_of_the_conductor": 0.27, "the_bulk's_density_of_states": 0.327, "work_function_eV": 4.27, "excess_energy_eV_per_atom": 1.534, "excess_energy_per_nominal_surface_J_m2": 2.0, "another_state_of_the_spins": {"from": "larger starting moments", "moments_muB": {"least": -0.13, "most": 0.2, "sum": 0.09}, "check": "With k-points that span 150 Å, starting from larger moments lowered the cell by 0.96 meV at best, perhaps in another state. That is under 3 meV, so the relaxation's own state is kept.", "conductance_per_area_per_fOhm_m2": {"[0001]": 0.44}}}, "PBEsol": {"lengths_scaled_by": 0.9958, "ballistic_conductance_along": {"[0001]": {"in_quanta_of_2e2_over_h": 1.02, "per_area_of_the_cross_section_per_fOhm_m2": 0.45, "the_bulk's_per_fOhm_m2": 0.351, "over_the_bulk's": 1.28, "quanta_with_the_chemical_potential_shifted_by_eV": {"-0.2": 0.815, "-0.1": 0.996, "+0.1": 1.76, "+0.2": 2.79}, "conductivity_over_the_bulk's_if_all_states_had_one_lifetime": 0.787}}, "density_of_states_at_the_chemical_potential_per_eV_and_atom_of_the_conductor": 0.313, "the_bulk's_density_of_states": 0.353, "work_function_eV": 4.31, "excess_energy_eV_per_atom": 1.71, "excess_energy_per_nominal_surface_J_m2": 2.24}, "RPBE": {"lengths_scaled_by": 1.0076, "ballistic_conductance_along": {"[0001]": {"in_quanta_of_2e2_over_h": 1.02, "per_area_of_the_cross_section_per_fOhm_m2": 0.438, "the_bulk's_per_fOhm_m2": 0.34, "over_the_bulk's": 1.29, "quanta_with_the_chemical_potential_shifted_by_eV": {"-0.2": 0.87, "-0.1": 0.996, "+0.1": 1.65, "+0.2": 2.81}, "conductivity_over_the_bulk's_if_all_states_had_one_lifetime": 0.789}}, "density_of_states_at_the_chemical_potential_per_eV_and_atom_of_the_conductor": 0.319, "the_bulk's_density_of_states": 0.365, "work_function_eV": 4.17, "excess_energy_eV_per_atom": 1.362, "excess_energy_per_nominal_surface_J_m2": 1.75}, "PBEsol+SOC": {"lengths_scaled_by": 0.9958, "ballistic_conductance_along": {"[0001]": {"in_quanta_of_2e2_over_h": 1.03, "per_area_of_the_cross_section_per_fOhm_m2": 0.45, "the_bulk's_per_fOhm_m2": 0.351, "over_the_bulk's": 1.28, "quanta_with_the_chemical_potential_shifted_by_eV": {"-0.2": 0.808, "-0.1": 0.995, "+0.1": 1.73, "+0.2": 2.79}, "conductivity_over_the_bulk's_if_all_states_had_one_lifetime": 0.788}}, "density_of_states_at_the_chemical_potential_per_eV_and_atom_of_the_conductor": 0.314, "the_bulk's_density_of_states": 0.354}}, "agreement_on_the_conductance_per_area": {"[0001]": {"range_across_methods_as_percent_of_their_mean": 3, "it_is": "above the bulk's in every method"}}, "inside_the_wire": {"about": "In r²SCAN. The shares of the conductance along [0001] weigh each state by its projections on the atoms' spheres, which favour d orbitals.", "a_bond_joins_atoms_of_the_ideal_cut_within_A": 3.14, "percent_of_the_bulk's_bonds_lost": 57, "mean_change_in_a_bond's_length_percent": -0.6, "widest_distance_across_between_nuclei_A": 3.7, "percent_of_atoms_that_lost_a_bond": 100, "percent_of_the_conductance_on_those": 100}, "structure_in_r²SCAN": {"repeat_A": [[6.5891, 0.0, 0.0]], "currents'_directions": {"[0001]": [1.0, 0.0, 0.0]}, "atoms_A": [["Si", 5.543, 2.758, 5.512], ["Nb", 3.156, 3.013, 6.301], ["Si", 1.118, 2.731, 4.818], ["Nb", 0.64, 4.845, 6.37], ["Si", 4.74, 5.075, 5.687], ["Si", 0.738, 2.43, 7.266], ["Si", 3.061, 5.215, 7.515], ["Nb", 5.254, 3.827, 7.9]]}, "notes_on_the_results": {"doubts": ["An atom moved by 1.7 Å from the ideal cut, so this has partly rebuilt itself, and may no longer have the named faces or the crystal's packing.", "In r²SCAN two starts ended in different states of the spins. ", "In PBEsol, RPBE and PBEsol+SOC the conductance changes by over half within 0.1 eV of the chemical potential, so a small error in the levels would move it much."]}, "run_times": ["r²SCAN relaxation of a bulk crystal, in VASP, 4 runs (1 to 9 atoms): 17 to 308 s each on 16 vCPUs (AMD EPYC).", "r²SCAN bands of a bulk crystal, in VASP (9 atoms): 323 s on 32 vCPUs (AMD EPYC).", "PBEsol relaxation of a bulk crystal, in VASP, 4 runs (1 to 9 atoms): 4 to 167 s each on 16 vCPUs (AMD EPYC).", "PBEsol bands of a bulk crystal, in VASP (9 atoms): 148 s on 32 vCPUs (AMD EPYC).", "RPBE relaxation of a bulk crystal, in VASP, 4 runs (1 to 9 atoms): 6 to 211 s each on 16 vCPUs (AMD EPYC, Intel Xeon).", "RPBE bands of a bulk crystal, in VASP (9 atoms): 191 s on 32 vCPUs (Intel Xeon).", "PBEsol bands with spin–orbit coupling of a bulk crystal, in VASP (9 atoms): 907 s on 32 vCPUs (AMD EPYC).", "PBEsol relaxation of a wire, in VASP, which ended unfinished (8 atoms): 373 s on 16 vCPUs (Intel Xeon).", "PBEsol relaxation of a wire, in VASP, 2 runs (8 atoms): 127 to 220 s each on 16 vCPUs (AMD EPYC).", "r²SCAN relaxation of a wire, in VASP, 2 runs (8 atoms): 181 to 184 s each on 16 vCPUs (AMD EPYC).", "r²SCAN single point of a wire, in VASP, 7 runs (8 atoms): 111 to 1,039 s each on 16 vCPUs (AMD EPYC, Intel Xeon).", "r²SCAN relaxation of a wire, in VASP, which ended unfinished, 11 runs (8 atoms): 476 to 1,281 s each on 16 vCPUs (AMD EPYC, Intel Xeon).", "r²SCAN bands of a wire, in VASP, 2 runs (8 atoms): 500 to 960 s each on 16 vCPUs (AMD EPYC).", "r²SCAN single point of a bulk crystal, in VASP, 2 runs (1 to 9 atoms): 16 to 82 s each on 16 vCPUs (Intel Xeon).", "PBEsol bands of a wire, in VASP (8 atoms): 225 s on 16 vCPUs (AMD EPYC).", "PBEsol single point of a bulk crystal, in VASP, 2 runs (1 to 9 atoms): 8 to 48 s each on 16 vCPUs (AMD EPYC).", "RPBE bands of a wire, in VASP (8 atoms): 279 s on 16 vCPUs (AMD EPYC).", "RPBE single point of a bulk crystal, in VASP, 2 runs (1 to 9 atoms): 8 to 48 s each on 16 vCPUs (AMD EPYC).", "PBEsol bands with spin–orbit coupling of a wire, in VASP (8 atoms): 747 s on 16 vCPUs (AMD EPYC).", "r²SCAN relaxation and then bands of a wire, in VASP (8 atoms): 3,329 s on 16 vCPUs (AMD EPYC)."]}